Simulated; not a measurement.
{"formula": "BiCrIrO6", "space_group": "P4_2nm", "property": "orbital make-up of the electronic states", "method": {"name": "r²SCAN+U (U = 1 eV on Cr), with Löwdin's projections of the states", "program": "our DFT code", "known_error": "In our tests on eleven compounds of Cr to Ni, VASP's U, which acts on other orbitals than our DFT code's, gave the d states 1 to 9 points more of the valence edge, in one made the lowest empty state another band's, and moved the d states' centre up by up to 0.4 eV and the anion's p down by up to 0.6 in the five where those were compared, while another choice of orbitals often changes a share by 10 to 60% of itself."}, "notes": ["Our DFT code projects the states on free atoms' orbitals, made orthogonal by Löwdin's method, and our own script averages over energy, so counts and shares are approximate.", "A shell's centre is the mean energy of the middle 80% of its filled states, over all its element's atoms, and its marks are the means around their 10% and 90% points. Its count includes its share of the bonds, so a formally empty shell has one too.", "What a shell has below the lowest energy that is counted, as in the 2s bands of N, O and F, is left out, so its count can be short.", "Energies are from the Fermi level, and states are counted down to −12 eV, or −17 for Bi 6s. A shell may have gaps between its marks, so its centre is a mean and needn't be a level. Weight in a distant band can pull a mark far out, and the centre too.", "The U lowers the filled states of the shell that it acts on and raises the empty ones, so these figures depend on its size.", "Densities of states are of both spins, and are converged to about 5%, except beside narrow peaks and in dips. Those at the Fermi level are averaged over about 0.1 eV, so beside a steep edge they take in its tail.", "The rest of the states lies in shells that aren't named, such as most elements' outer s, or in no orbital, as between the atoms. Most metals' empty p shells aren't projected on, so their neighbours' counts and shares take in part of that weight.", "These states are calculated without spin–orbit coupling, which would split Bi 6p and Ir 5d.", "The remaining notes are on the crystal's structure and ground state.", "The magnetic orders were compared without spin–orbit coupling, which is strong on Ir, and can change which is lowest.", "r²SCAN+U can choose the wrong magnetic order, or give one to a crystal that really has none."], "caution": "The crystal's structure or ground state is in some doubt; see the notes after the results.", "values": {"filled_shells": {"Bi 6s": {"electrons_per_atom": 1.2, "centre_eV": -9.79, "lower_mark_eV": -11.1, "upper_mark_eV": -2.5}, "Bi 6p": {"electrons_per_atom": 1.1, "centre_eV": -5.92, "lower_mark_eV": -7.8, "upper_mark_eV": -2.4}, "Cr 3d": {"electrons_per_atom": 4.0, "centre_eV": -3.24, "lower_mark_eV": -6.4, "upper_mark_eV": -1.2}, "Ir 5d": {"electrons_per_atom": 6.5, "centre_eV": -4.06, "lower_mark_eV": -7.4, "upper_mark_eV": -0.7}, "O 2p": {"electrons_per_atom": 4.9, "centre_eV": -4.47, "lower_mark_eV": -7.3, "upper_mark_eV": -1.9}}, "states_at_the_fermi_level_per_eV_per_atom": 0.084, "mean_states_per_eV_per_atom_in_ranges_from_the_fermi_level": {"−1.5 to 0 eV": 0.38, "−0.3 to 0 eV": 0.16, "0 to 0.3 eV": 0.089, "0 to 1.5 eV": 0.22}, "shares_at_the_fermi_level_percent": {"O 2p": 45, "Ir 5d": 37, "Bi 6s": 7, "Cr 3d": 6, "Bi 6p": 1, "the rest": 4}, "states_at_the_fermi_level_per_eV_per_atom_of_its_element": {"Bi 6s": 0.056, "Bi 6p": 0.006, "Cr 3d": 0.043, "Ir 5d": 0.28, "O 2p": 0.056}}, "structure": {"cell": {"a": 4.664, "c": 9.565}, "sites": [["Bi", "2a", 0, 0, 0], ["Cr", "2a", 0, 0, 0.3324], ["Ir", "2a", 0, 0, 0.6674], ["O", "4c", 0.1778, 0.1778, 0.498], ["O", "4c", 0.1986, 0.1986, 0.8223], ["O", "4c", 0.2035, 0.2035, 0.1775]], "relaxed_in": "r²SCAN+U (U = 1 eV on Cr)", "starting_structure": "a calculated one from the Alexandria database"}, "ground_state": {"method": "r²SCAN+U", "program": "our DFT code", "energy_above_hull_meV_per_atom": 101, "magnetic_order": "ferrimagnetic"}, "notes_on_the_results": {"notes": ["Within 1.5 eV of the Fermi level the density of states, per eV and atom and averaged over about 0.1 eV, is highest (0.65) at +0.40 eV. It stays above half of that from +0.28 to +0.58 eV. Within 1.5 eV of the Fermi level it is lowest (0.004) at the upper end of that range.", "The remaining notes are on the crystal's structure and ground state.", "The electrons with a U may settle in several states, and this is the lowest that a search found in this cell.", "The crystal comes out as a metal with its U, which suits insulators: a U favours moments, and an order of charges or orbitals that would open a gap can be missed."]}, "run_times": {"this_property": ["Our DFT code, r²SCAN+U single point with density of states (18 atoms, 256 k-points, 1,372-point k-mesh for the density of states, spin-polarised): 90 s on 16 vCPUs (AMD EPYC)."]}}